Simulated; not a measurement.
{"material": "amorphous C₅₁H₃₁Si₁₈ at 1.798 g/cm³", "family": "covalent amorphous films", "design": {"base": "C", "second": "H", "second_percent": 31, "third": "Si", "third_percent": 18, "fourth": null, "fourth_percent": 0, "packing": 73}, "nominal_atomic_percent": {"C": 51.0, "H": 31.0, "Si": 18.0}, "method": "One cell of this glass, which learned potentials quenched from the melt and DFT then relaxed. One cell's values scatter about the glass's. Springs hindered gas molecules from forming while it was hot, and where there is Si they also hinder any O from bonding to C or H. The density is an input. So fast a quench leaves far more dangling bonds than a real film has, and the composition may really crystallise or unmix. VASP then calculated the cells in r²SCAN+rVV10 at one k-point, without spin. A cell counts as relaxed if no force is over 0.15 eV/Å. A learned potential proposes how the ions follow a strain or a field, and directions in which it slides are pinned. That can leave one cell's modulus a fifth too high. The moduli are Voigt's averages, an upper bound. Neighbours are counted within 0.4 Å of the sum of their covalent radii but not across four-membered rings, and their means are over the atoms other than hydrogen. The mean bond length averages each kind of bond's median, and leaves out bonds to hydrogen. The formation energy is from the elements' crystals and molecules, whose runs had their own cutoff and k-meshes, with no correction. The electrons' responses are plain r²SCAN's. The spectrum is of independent electrons on a finer mesh, with the empty bands raised by HSE06's shift. The index is at 633 nm, from ε∞ in a finite field, with that spectrum's dispersion. A defect's absorption can pull a cell's index below √ε∞.", "check_against_measurements": {"summary": "Against measurements on deposited films, at their measured densities, this method's mean error, and its root-mean-square error in a change, were: Young's modulus 15% high and 31% (9 cases, and 4 with no value); index 31% high and 76% (10 cases, and 7 with no value); dielectric constant κ 4% low and 23% (13 cases, and 1 with no value). Over amorphous materials of all sorts, they were 1% high and 2% for 50 bond lengths, and 1% high and 13% for 53 coordination numbers. The index did no better than predicting no change. No formation energy or thermal conductivity was compared.", "properties": {"Young's modulus": {"bar": "missed, with an error in a change of 31%, against a bar of 22% and 143% for predicting no change", "least_change_taken_as_resolved": "37%"}, "dielectric constant κ": {"bar": "missed, with an error in a change of 23%, against a bar of 15% and 40% for predicting no change", "least_change_taken_as_resolved": "27%"}, "mean bond length": {"bar": "missed, with an error in a change of 2.7% among films, against a bar of 2% and 22% for predicting no change", "least_change_taken_as_resolved": "4%"}, "mean coordination number": {"bar": "missed, with an error in a change of 13% (15% among films), against a bar of 10% and 69% for predicting no change", "least_change_taken_as_resolved": "17%"}}, "failed": {"refractive index": "an error in a change of 76%, against a bar of 3.5% and 18% for predicting no change"}}, "atoms_in_the_cell": {"C": 66, "H": 40, "Si": 23}, "density_g_per_cm3": 1.798, "youngs_modulus_gpa": 88.896, "mean_coordination": 3.461, "mean_bond_length_angstrom": 1.716, "formation_energy_ev_per_atom": 0.187, "pressure_gpa": 0.618, "bulk_modulus_gpa": 60.531, "shear_modulus_gpa": 35.41, "hse06_gap_between_levels_at_gamma_ev": 0.415, "failures": ["It gave no response to a field. Its gap in r²SCAN is under 0.25 eV, which is too narrow for a finite field."], "structure_from_the_learned_potential": {"cubic_cell_side_angstrom": 11.095, "positions_angstrom": {"C": [[1.866, 8.63, 4.676], [9.517, 0.274, 2.914], [6.182, 3.167, 5.201], [6.936, 3.995, 7.413], [1.353, 3.775, 8.396], [7.901, 4.303, 11.023], [10.58, 0.85, 3.626], [2.81, 9.902, 9.018], [4.668, 4.001, 6.974], [7.623, 1.649, 10.291], [6.538, 2.352, 4.113], [0.675, 2.586, 4.749], [5.664, 4.128, 7.972], [10.391, 1.768, 4.794], [5.467, 1.958, 3.177], [8.983, 2.184, 10.79], [8.197, 0.822, 3.039], [7.771, 5.636, 10.792], [1.268, 3.22, 5.993], [0.691, 8.791, 5.559], [4.877, 3.569, 5.604], [10.397, 3.207, 7.675], [5.398, 4.224, 9.492], [2.609, 0.092, 8.77], [3.287, 4.019, 7.163], [1.956, 7.704, 3.62], [6.574, 10.326, 6.523], [3.045, 9.493, 4.842], [5.857, 0.87, 2.32], [8.467, 6.104, 2.923], [8.957, 2.321, 4.876], [0.276, 1.975, 11.09], [3.03, 7.906, 2.741], [1.536, 0.816, 9.451], [1.713, 1.49, 4.187], [10.547, 6.793, 8.136], [3.639, 3.38, 4.963], [9.383, 7.428, 8.895], [2.618, 3.6, 5.966], [9.113, 3.551, 0.054], [9.887, 10.255, 2.061], [0.188, 10.011, 1.804], [8.24, 4.111, 8.061], [8.969, 9.342, 1.464], [6.111, 9.104, 5.661], [8.542, 3.129, 5.928], [9.55, 8.156, 0.848], [8.647, 4.843, 3.327], [2.664, 4.125, 8.392], [1.888, 5.53, 1.725], [7.916, 1.869, 3.994], [10.132, 1.421, 10.748], [1.216, 10.764, 2.369], [0.649, 3.321, 7.26], [2.648, 10.621, 1.877], [7.651, 1.098, 8.817], [10.454, 5.657, 0.343], [10.374, 4.174, 0.313], [3.234, 2.652, 1.706], [9.199, 3.46, 7.133], [1.5, 1.229, 10.733], [0.834, 0.625, 3.342], [7.124, 0.337, 2.252], [7.176, 3.485, 6.12], [0.414, 3.316, 0.403], [3.416, 0.836, 7.759]], "H": [[4.111, 0.746, 10.999], [10.098, 0.392, 10.406], [5.395, 7.633, 8.176], [10.442, 6.919, 7.061], [2.238, 9.35, 9.744], [0.28, 9.802, 5.457], [4.356, 7.074, 5.167], [7.873, 4.299, 3.844], [5.123, 0.405, 1.674], [2.873, 10.376, 5.456], [6.762, 8.254, 5.899], [3.759, 8.274, 7.095], [0.955, 8.679, 6.615], [8.513, 5.159, 8.232], [0.359, 9.294, 10.265], [7.353, 0.817, 10.95], [10.494, 1.145, 5.702], [0.567, 3.338, 3.962], [5.956, 0.113, 6.331], [8.683, 1.086, 8.452], [2.004, 0.926, 5.086], [10.631, 5.724, 8.32], [9.557, 4.269, 3.143], [10.994, 8.082, 5.319], [0.561, 5.4, 4.331], [4.043, 0.151, 7.192], [10.333, 3.292, 8.753], [2.786, 1.401, 7.073], [8.301, 3.668, 9.046], [6.388, 5.926, 4.57], [0.805, 3.835, 9.32], [7.139, 1.778, 8.131], [9.49, 8.515, 8.912], [3.547, 9.367, 8.445], [7.576, 10.623, 6.196], [2.616, 9.868, 1.073], [4.066, 1.568, 8.244], [0.405, 7.235, 8.433], [0.695, 1.072, 8.806], [8.436, 7.242, 8.379]], "Si": [[5.115, 7.733, 9.632], [5.4, 5.537, 1.675], [5.073, 3.192, 1.608], [6.433, 3.127, 10.712], [0.238, 8.671, 0.52], [2.962, 1.043, 0.783], [3.391, 6.595, 1.566], [6.16, 9.597, 10.422], [1.056, 6.503, 0.317], [3.782, 9.527, 3.102], [9.955, 6.693, 2.002], [3.528, 4.505, 9.961], [7.196, 9.747, 1.534], [6.683, 6.634, 3.298], [0.896, 6.237, 3.153], [2.151, 3.913, 0.845], [6.093, 8.926, 3.556], [6.885, 10.488, 8.521], [3.413, 2.305, 3.536], [9.175, 6.798, 10.66], [4.335, 8.422, 5.759], [3.113, 6.766, 10.277], [5.986, 5.828, 10.5]]}}, "structure_relaxed_by_dft": {"cubic_cell_side_angstrom": 11.095, "positions_angstrom": {"C": [[1.856, 8.642, 4.694], [9.509, 0.241, 2.921], [6.187, 3.209, 5.188], [6.938, 3.988, 7.426], [1.356, 3.74, 8.393], [7.893, 4.288, 11.036], [10.577, 0.827, 3.624], [2.8, 9.911, 9.023], [4.67, 4.05, 6.949], [7.621, 1.637, 10.295], [6.546, 2.376, 4.106], [0.671, 2.57, 4.74], [5.657, 4.146, 7.962], [10.393, 1.751, 4.797], [5.487, 2.012, 3.156], [8.98, 2.17, 10.815], [8.186, 0.809, 3.057], [7.746, 5.623, 10.796], [1.262, 3.197, 5.989], [0.693, 8.785, 5.606], [4.887, 3.622, 5.581], [10.399, 3.175, 7.685], [5.386, 4.217, 9.492], [2.633, 0.114, 8.789], [3.279, 4.032, 7.146], [1.934, 7.726, 3.637], [6.59, 10.359, 6.483], [3.049, 9.511, 4.856], [5.868, 0.941, 2.277], [8.477, 6.091, 2.94], [8.965, 2.321, 4.875], [0.269, 1.96, 0.018], [2.991, 7.948, 2.723], [1.547, 0.839, 9.448], [1.699, 1.488, 4.165], [10.537, 6.737, 8.152], [3.633, 3.395, 4.947], [9.353, 7.405, 8.868], [2.618, 3.588, 5.961], [9.109, 3.538, 0.081], [9.873, 10.24, 2.046], [0.184, 9.991, 1.78], [8.232, 4.05, 8.103], [8.952, 9.35, 1.422], [6.134, 9.144, 5.613], [8.549, 3.127, 5.93], [9.53, 8.124, 0.852], [8.666, 4.83, 3.361], [2.653, 4.128, 8.377], [1.87, 5.551, 1.727], [7.918, 1.861, 3.999], [10.125, 1.396, 10.78], [1.208, 10.744, 2.345], [0.65, 3.289, 7.253], [2.647, 10.632, 1.859], [7.664, 1.099, 8.818], [10.442, 5.656, 0.34], [10.369, 4.161, 0.325], [3.243, 2.68, 1.691], [9.197, 3.427, 7.151], [1.487, 1.219, 10.74], [0.827, 0.614, 3.321], [7.112, 0.352, 2.24], [7.181, 3.502, 6.125], [0.412, 3.309, 0.414], [3.493, 0.858, 7.821]], "H": [[4.128, 0.781, 10.974], [10.091, 0.365, 10.437], [5.423, 7.634, 8.155], [10.45, 6.808, 7.065], [2.168, 9.365, 9.709], [0.254, 9.787, 5.488], [4.357, 7.1, 5.164], [7.878, 4.277, 3.85], [5.137, 0.544, 1.579], [2.876, 10.404, 5.461], [6.785, 8.286, 5.839], [3.833, 8.334, 7.119], [0.99, 8.702, 6.659], [8.526, 5.081, 8.334], [0.265, 9.311, 10.218], [7.343, 0.806, 10.957], [10.496, 1.131, 5.718], [0.539, 3.346, 3.969], [6.001, 0.163, 6.252], [8.709, 1.041, 8.482], [2.019, 0.91, 5.05], [10.627, 5.676, 8.393], [9.591, 4.273, 3.196], [11.011, 8.049, 5.389], [0.6, 5.386, 4.348], [4.117, 0.167, 7.25], [10.344, 3.247, 8.768], [2.897, 1.464, 7.134], [8.262, 3.54, 9.056], [6.385, 5.972, 4.598], [0.819, 3.766, 9.327], [7.191, 1.8, 8.119], [9.472, 8.496, 8.882], [3.55, 9.357, 8.483], [7.622, 10.632, 6.203], [2.633, 9.88, 1.046], [4.15, 1.562, 8.354], [0.39, 7.202, 8.444], [0.719, 1.113, 8.79], [8.41, 7.215, 8.335]], "Si": [[5.117, 7.716, 9.608], [5.379, 5.562, 1.687], [5.067, 3.222, 1.626], [6.421, 3.108, 10.706], [0.202, 8.674, 0.475], [2.969, 1.063, 0.767], [3.37, 6.614, 1.568], [6.117, 9.604, 10.392], [1.034, 6.495, 0.302], [3.755, 9.565, 3.098], [9.948, 6.665, 1.983], [3.514, 4.515, 9.947], [7.186, 9.771, 1.479], [6.699, 6.628, 3.295], [0.878, 6.248, 3.166], [2.141, 3.936, 0.844], [6.072, 8.927, 3.495], [6.834, 10.524, 8.493], [3.38, 2.327, 3.528], [9.15, 6.788, 10.641], [4.36, 8.457, 5.756], [3.123, 6.772, 10.305], [5.97, 5.802, 10.486]]}}, "run_times": ["melt and quenches on learned NEPs in LAMMPS, and an anneal on PET-MAD-S 1.6, 6 runs (128 to 130 atoms): 7,028 to 9,082 s each on 4 vCPUs (AMD EPYC).", "r²SCAN+rVV10 relaxation in VASP, 5 runs (128 to 130 atoms): 439 to 4,230 s each on 16 vCPUs (AMD EPYC, Intel Xeon).", "r²SCAN response to a field in VASP, with no result, 3 runs: 76 to 613 s each on 16 vCPUs (AMD EPYC, Intel Xeon).", "r²SCAN+rVV10 elastic constants in VASP, 5 runs (128 to 130 atoms): 826 to 2,808 s each on 16 vCPUs (AMD EPYC, Intel Xeon).", "HSE06 levels in VASP, 4 runs (128 to 130 atoms): 114 to 703 s each on 16 vCPUs (AMD EPYC).", "r²SCAN optical spectrum in VASP, 4 runs (128 to 130 atoms): 326 to 784 s each on 16 vCPUs (AMD EPYC, Intel Xeon).", "r²SCAN response to a field in VASP (130 atoms): 1,872 s on 16 vCPUs (Intel Xeon).", "r²SCAN response to a field in VASP (again, by damped steps, as the Born charges had missed their sum rule) (130 atoms): 12,371 s on 16 vCPUs (AMD EPYC).", "r²SCAN+rVV10 force constants in VASP (130 atoms): 831 s on 16 vCPUs (AMD EPYC)."]}